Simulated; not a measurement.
{"molecule": "PF2Br", "what": "The cross section and rate for the ionisation of bromodifluorophosphine by electrons, with its polarisability, in the gas", "formula": "BrF2P", "about": "Each species is calculated as one molecule in vacuum, in its lowest form found. Molecules are chosen to fill series, and some have never been made.", "series": ["The ions of MF2Br, in the gas", "The ions of PBrX2, in the gas", "The ions of PF2X, in the gas", "The ions of PFₙBr, in the gas", "The ions of PF₃₋ₙBrₙ, in the gas"], "method": {"structure": "The lowest form found of the neutral, a singlet, from starts that the learned potential OrbMol-v2 proposed. It was relaxed in ωB97X-D3(BJ), in PySCF.", "cross_section": "The binary-encounter-Bethe (BEB) model of Kim and Rudd (Phys. Rev. A 50, 3954), a formula with no fitted constant, on the binding and kinetic energies of Hartree–Fock orbitals from PySCF 2.15.1. Those are in def2-TZVP. The level with the largest share (94%) of the orbital that ωB97X-D3(BJ)'s ion lacks is moved to ωB97M-V's vertical ionisation energy, as is any that lies above that, and the others keep Hartree–Fock's energies, which are often too deep. The rates depend strongly on those levels, so they're rougher than the peak. It's the total over all the ions that a collision gives, but leaves out excitation followed by autoionisation. Orbitals of like energies are listed together. Atoms beyond Ne have that basis uncontracted, and SBKJC core potentials, after Huo and Kim (Chem. Phys. Lett. 319, 576). Ionisation from those cores is left out.", "on_G₀W₀'s_levels": "The same sum, on ωB97X-D3(BJ)'s orbitals in that basis, with their binding energies from PySCF's G₀W₀ (density-fitted, by analytic continuation), and with no level moved. Each estimates a band of the photoelectron spectrum, without spin–orbit coupling, though beyond about 20 eV a real band often breaks up into satellites. Levels that DFT puts deeper than 40 eV only keep DFT's energies, and are marked so. A level's make-up is Löwdin's, in the free atoms' orbitals.", "dipole_and_polarisability": "ωB97M-V without its VV10 term, in PySCF, with all electrons in x2c-TZVPPall and diffuse functions. The polarisability is the electronic part alone, from the dipole in small static fields."}, "checks_against_measurements": ["On 13 measured peak cross sections of main-group molecules (etchants, CO2 and halides of Si, Ga, Ge and Sn), BEB on Hartree–Fock's levels is off by a mean of 1.54 Å² (20.6%), and it misses the limits that were set beforehand (20% in values, 50% in their differences, and 85% of those with the right sign). Its mean signed error is -9.8%, and its largest is 3.71 Å². Its differences between related molecules are 38% off, and 10 of the 11 that are clearly not zero have the right sign. On those 13, BEB on G₀W₀'s levels is off by 22.7%, and misses the limits too. On 7 more (alcohols, oxides of nitrogen and C2H2), which are too few to judge, the two are off by 12.5% and 20.6%, or 16.1% and 19.5% with a rough value for SiMe4.", "The rates, and the cross sections away from the peak, aren't checked.", "On 240 measured photoelectron bands up to 20 eV, of 50 small closed-shell molecules with no metal (matched in order), G₀W₀ is off by a mean of 0.24 eV (1.6%) and at most 1.0 eV, which passes the limit of 3% that was set beforehand. On 58 measured first bands of closed shells, many with heavy atoms, G₀W₀ is off by a mean of 0.15 eV (1.3%) and at most 0.5 eV, which passes the limit of 3% that was set beforehand. Radicals' aren't checked.", "On 16 measured polarisabilities (of hydrides, halides, three metallocenes and OsO4), ωB97M-V is off by a mean of 0.31 Å³ (3.6%), which passes the limit of 6% that was set beforehand, as do its trends. Its mean signed error is -2.2%, and its largest is 0.93 Å³. Its differences between related molecules are 11% off, and 23 of the 23 that are clearly not zero have the right sign."], "vertical_ionisation_energy_eV": {"ωB97M-V": 10.89, "PBE0-D3(BJ)": 10.78, "r²SCAN-D4": 10.67, "B2GP-PLYP-D3(BJ)": 10.88, "CCSD(T)": 10.96}, "Hartree–Fock_orbitals_[binding_eV,kinetic_eV,electrons]": [[11.3, 25.3, 2, "moved to the ionisation energy"], [12.1, 19.9, 2], [12.4, 23.3, 2], [16.3, 38.8, 2], [18.5, 89.0, 2], [19.2, 84.3, 2], [20.4, 72.3, 4], [21.2, 77.3, 2], [24.3, 57.7, 2], [29.2, 15.1, 2], [44.6, 104.8, 2], [45.6, 96.3, 2], [716.9, 1013.4, 4]], "BEB_cross_section_Å²": {"12 eV": 0.136, "15 eV": 1.05, "20 eV": 2.54, "30 eV": 5.04, "50 eV": 7.32, "70 eV": 7.95, "100 eV": 7.93, "200 eV": 6.54, "500 eV": 3.99, "1000 eV": 2.46}, "its_peak": {"eV": 82, "Å²": 8.02}, "BEB_rate_coefficient_for_Maxwellian_electrons_m³_per_s": {"kT = 2 eV": {"value": 1.4e-16, "with_the_methods'_highest_and_lowest_ionisation_energies": [1.4e-16, 1.5e-16]}, "kT = 3 eV": {"value": 1.3e-15, "with_the_methods'_highest_and_lowest_ionisation_energies": [1.3e-15, 1.4e-15]}, "kT = 5 eV": {"value": 9.2e-15, "with_the_methods'_highest_and_lowest_ionisation_energies": [9.1e-15, 9.5e-15]}, "kT = 10 eV": {"value": 5.1e-14, "with_the_methods'_highest_and_lowest_ionisation_energies": [5e-14, 5.2e-14]}}, "on_G₀W₀'s_levels": {"G₀W₀_levels_[binding_eV,kinetic_eV,electrons,make-up]": [[11.0, 29.4, 2, "45% Br 4p, 23% P 3p"], [11.6, 21.9, 2, "93% Br 4p"], [11.8, 26.2, 2, "77% Br 4p"], [15.1, 50.1, 2, "43% F 2p, 31% Br 4p"], [16.1, 89.9, 2, "98% F 2p"], [16.7, 84.1, 2, "97% F 2p"], [18.0, 66.1, 4, "77% F 2p"], [19.0, 78.5, 2, "85% F 2p"], [21.7, 55.6, 2, "52% F 2p, 25% P 3s"], [25.5, 15.2, 2, "79% Br 4s"], [38.2, 105.6, 2, "89% F 2s"], [39.1, 94.5, 2, "79% F 2s"], [675.0, 1012.8, 4, "100% F 1s", "DFT's"]], "BEB_cross_section_Å²": {"12 eV": 0.18, "15 eV": 1.16, "20 eV": 2.91, "30 eV": 5.74, "50 eV": 8.22, "70 eV": 8.9, "100 eV": 8.84, "200 eV": 7.28, "500 eV": 4.43, "1000 eV": 2.72}, "its_peak": {"eV": 81, "Å²": 8.96}, "BEB_rate_coefficient_for_Maxwellian_electrons_m³_per_s": {"kT = 2 eV": 1.6e-16, "kT = 3 eV": 1.5e-15, "kT = 5 eV": 1e-14, "kT = 10 eV": 5.7e-14}, "agreement": "Its first level, at 10.95 eV, is within 1% of ωB97M-V's vertical ionisation energy without its spin–orbit shift. Its peak is 12% above that on Hartree–Fock's levels, and its rate at kT = 3 eV is 14% above theirs."}, "in_ωB97M-V": {"dipole_moment_D": 0.96, "mean_polarisability_Å³": 7.24}, "atoms_in_ωB97X-D3(BJ)_Å": "P 0.000 0.000 0.000; F 1.318 -0.749 -0.442; F 0.650 1.408 0.294; Br -0.141 -0.747 2.078", "run_times": ["ωB97X-D3(BJ) relaxations of a neutral species, with its vibrations, and its single points in four functionals and with spin–orbit coupling, and its ions at that structure, its Hartree–Fock orbitals and its dipole in small fields, in PySCF (4 atoms): 158 s on 4 vCPUs (AMD EPYC).", "ωB97X-D3(BJ) single points of a neutral and its cation, with the neutral's Hartree–Fock orbitals and G0W0 levels, in PySCF (4 atoms): 34 s on 4 vCPUs (AMD EPYC)."]}